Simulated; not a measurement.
{"formula": "Sc12MgCo6", "space_group": "Im-3", "property": "magnetic ground state among collinear orders", "method": {"name": "r²SCAN", "program": "dft", "known_error": "On metals of V to Ni other than oxides and halides in our tests, it told rightly whether a magnet has a net moment or is an antiferromagnet in 82 of 96, made strong magnets' net moments 14% too large on average, and gave moments to 13 of 22 that have no magnetic order. Its competing phases and elements may have used any of our builds. Put on one zero, their energies agreed within 0.13 meV per atom in nine of ten, but about one magnetic run in fifty ended in another state."}, "notes": ["The moments are spins alone, and a site's is that within a sphere whose radius is about 0.4 of its atom's shortest bond.", "The polarisation is averaged over about 0.1 eV.", "Moments that are too large can reverse the polarisation's sign, as they do in iron.", "r²SCAN puts the magnetic metals Cr, Fe and Co too low in energy beside many of their compounds, so one that has been made can seem unstable, most of all where that element is among its competing phases.", "In our tests r²SCAN made most magnetic metals' net moments too large, a few by over half. A weak moment can be several times too large, and even a large one may not be real."], "caution": "Some of these results are doubtful; see the notes after them.", "values": {"magnetic_order": "ferrimagnetic", "kind_of_order_is_decided_in_this_method": true, "net_moment_μB_per_formula_unit": 0.34, "magnetisation_T": 0.011, "site_moments_μB": {"Sc": 0.16, "Mg": 0.13, "Co": -0.77}, "spin_polarisation_at_fermi_level_percent": 5, "list_of_orders": [{"order": "parallel spins on Co", "energy_meV_per_magnetic_atom": 0}, {"order": "spins opposed in 1/3 of the Co–Co pairs at 3.61 Å", "energy_meV_per_magnetic_atom": 11.4}, {"order": "spins opposed in all of the Co–Co pairs at 3.61 Å (0.4 μB on Co)", "energy_meV_per_magnetic_atom": 18.2}, {"order": "no moments", "energy_meV_per_magnetic_atom": 21}]}, "structure": {"cell": {"a": 9.039}, "sites": [["Sc", "24g", 0, 0.1965, 0.2994], ["Mg", "2a", 0, 0, 0], ["Co", "12e", 0.1188, 0, 0.5]], "relaxed_in": "r²SCAN", "starting_structure": "a calculated one from the Alexandria database"}, "ground_state": {"method": "r²SCAN", "program": "dft", "energy_above_hull_meV_per_atom": 89}, "notes_on_the_results": {"notes": ["By their coarse meshes of k-points, the list's energies can be several meV off.", "The sites' moments are largely cancelled by an opposed spin that is spread over the other atoms and between them.", "This is the lowest state found from seven collinear starts. The list's distances and energies, per Co, are from rougher runs with fewer k-points, on the structure relaxed from parallel spins. With the two compared states relaxed and with the full k-points, the best other state whose large spins aren't parallel lies 10.6 meV per Co higher."]}}